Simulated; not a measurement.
{"series": "a molecule that takes the H off one passivated site (at H111, a dangling bond on Si, backed by three Si) in a stack of HfO₂ on Si(001), by the molecule", "what_changes": "the molecule", "about": "These values are gathered from the members' own records, and the series may have further members that aren't given here. A pair of members is compared in the methods that have both. The methods disagree on it if two put it in opposite orders, each by more than any stated margin, and it's otherwise too close to tell if one is within that margin. Signs are counted likewise. A percentage is null where the mean size is within the margin. Agreement between methods doesn't show that they're right.", "quantities": [{"quantity": "the barrier from the start, in eV", "methods_and_checks": [{"for": ["HF"], "about": "Plane-wave PAW DFT, with waves that fade out about a cutoff of 510 eV and end at 561, the one k-point (¼, ¼, ¼) and 0.01 eV of Gaussian smearing. A learned potential proposed each route, and r²SCAN and HSE06 each relaxed its ends and its elastic band, unless a member's note says otherwise. The other hybrids are single points on HSE06's path, and the other functionals on r²SCAN's. Each member has its own lowest route, so the partner atoms can differ, as well as what the series changes. A route has a start and an end. Each is this route's own local minimum, with the reactants or the products side by side, and their lowest form can lie well under it. A site alone was relaxed once from the clean stack's structure, with no search for lower forms. Against 10 measured activation energies of H₂'s reaction with dangling bonds and of the H's loss, with zero-point terms, HSE06 was 0.35 eV off on average (16% of their size). That missed our marks, but beat predicting no change between like cases. The others' mean misses were: HISS 0.36 eV (17%), r²SCAN 0.39 eV (18%). At the Si and Ge of a channel, its barriers counted from H₂ in the gas were on average 0.33 eV too low (21%), and its energies to free an H atom 0.48 eV too high (18%). Some of the measured barriers count from H₂ dissolved in the oxide, which could move that first error by 0.1 eV (6%) either way. Those are all in Si, SiGe, SiC or SiO₂, and no other material's, passivant's or step's energy was checked."}, {"for": ["H₂", "H₂O", "NH₃"], "about": "Plane-wave PAW DFT, with waves that fade out about a cutoff of 510 eV and end at 561, the one k-point (¼, ¼, ¼) and 0.01 eV of Gaussian smearing. A learned potential proposed each route, and r²SCAN and HSE06 each relaxed its ends and its elastic band, unless a member's note says otherwise. The other hybrids are single points on HSE06's path, and the other functionals on r²SCAN's. Each member has its own lowest route, so the partner atoms can differ, as well as what the series changes. A route has a start and an end. Each is this route's own local minimum, with the reactants or the products side by side, and their lowest form can lie well under it. Against 10 measured activation energies of H₂'s reaction with dangling bonds and of the H's loss, with zero-point terms, HSE06 was 0.35 eV off on average (16% of their size). That missed our marks, but beat predicting no change between like cases. The others' mean misses were: HISS 0.36 eV (17%), r²SCAN 0.39 eV (18%). At the Si and Ge of a channel, its barriers counted from H₂ in the gas were on average 0.33 eV too low (21%), and its energies to free an H atom 0.48 eV too high (18%). Some of the measured barriers count from H₂ dissolved in the oxide, which could move that first error by 0.1 eV (6%) either way. Those are all in Si, SiGe, SiC or SiO₂, and no other material's, passivant's or step's energy was checked."}], "members": [{"member": "HF", "note": "In HSE06 the program warned that an end may lie above its minimum, which would make the barrier from it too low. In HSE06 the path passes a well of at least 0.89 eV, so it is more than one step, and only one of its tops was climbed. In HSE06 the path dips at least 0.06 eV under its end on that side of the top, so the barrier from that dip is higher. The two paths differ in whether Hf224–F239 changes, so some of the functionals' spread may come from that.", "HSE06": 1.34, "HISS": 1.44, "r²SCAN": 1.22, "r²SCAN+rVV10": 1.18, "RPBE": 1.1}, {"member": "H₂", "note": "In HSE06 and r²SCAN the program warned that an end may lie above its minimum, which would make the barrier from it too low. In HSE06 the path passes a well of at least 0.92 eV, so it is more than one step, and only one of its tops was climbed. In r²SCAN the path passes a well of at least 0.59 eV, so it is more than one step, and only one of its tops was climbed.", "HSE06": 2.26, "HISS": 2.45, "r²SCAN": 2.19, "r²SCAN+rVV10": 2.17, "RPBE": 2.05}, {"member": "H₂O", "note": "In HSE06 the program warned that an end may lie above its minimum, which would make the barrier from it too low.", "HSE06": 1.91, "HISS": 2.08, "r²SCAN": 1.76, "r²SCAN+rVV10": 1.72, "RPBE": 1.59}, {"member": "NH₃", "note": "In HSE06 and r²SCAN the step between the relaxed ends differs from its name, as Si100–N239 is bonded at both ends. The two paths differ in whether Hf224–N239 and Hf224–H242 change, so some of the functionals' spread may come from that.", "HSE06": 0.32, "HISS": 0.32, "r²SCAN": 0.35, "r²SCAN+rVV10": 0.34, "RPBE": 0.37}], "agreement": {"margin": 0.05, "all methods": {"on_each_member's_sign": {"agree": 4, "disagree": 0}, "on_each_pair's_order": {"agree": 6, "disagree": 0}}, "HISS against HSE06": {"on_each_member's_sign": {"agree": 4, "disagree": 0}, "on_each_pair's_order": {"agree": 6, "disagree": 0}, "mean_difference": 0.115, "mean_absolute_difference_as_percent_of_the_mean_size": 7.9, "mean_absolute_difference_in_changes_between_members_as_percent_of_their_mean_size": 10.0}, "r²SCAN against HSE06": {"on_each_member's_sign": {"agree": 4, "disagree": 0}, "on_each_pair's_order": {"agree": 6, "disagree": 0}, "mean_difference": -0.0775, "mean_absolute_difference_as_percent_of_the_mean_size": 6.3, "mean_absolute_difference_in_changes_between_members_as_percent_of_their_mean_size": 9.2}, "r²SCAN+rVV10 against HSE06": {"on_each_member's_sign": {"agree": 4, "disagree": 0}, "on_each_pair's_order": {"agree": 6, "disagree": 0}, "mean_difference": -0.105, "mean_absolute_difference_as_percent_of_the_mean_size": 7.9, "mean_absolute_difference_in_changes_between_members_as_percent_of_their_mean_size": 11.0}, "RPBE against HSE06": {"on_each_member's_sign": {"agree": 4, "disagree": 0}, "on_each_pair's_order": {"agree": 6, "disagree": 0}, "mean_difference": -0.18, "mean_absolute_difference_as_percent_of_the_mean_size": 14.1, "mean_absolute_difference_in_changes_between_members_as_percent_of_their_mean_size": 17.8}}}, {"quantity": "the reverse barrier, in eV", "methods_and_checks": [{"for": ["HF"], "about": "Plane-wave PAW DFT, with waves that fade out about a cutoff of 510 eV and end at 561, the one k-point (¼, ¼, ¼) and 0.01 eV of Gaussian smearing. A learned potential proposed each route, and r²SCAN and HSE06 each relaxed its ends and its elastic band, unless a member's note says otherwise. The other hybrids are single points on HSE06's path, and the other functionals on r²SCAN's. Each member has its own lowest route, so the partner atoms can differ, as well as what the series changes. A route has a start and an end. Each is this route's own local minimum, with the reactants or the products side by side, and their lowest form can lie well under it. A site alone was relaxed once from the clean stack's structure, with no search for lower forms. Against 10 measured activation energies of H₂'s reaction with dangling bonds and of the H's loss, with zero-point terms, HSE06 was 0.35 eV off on average (16% of their size). That missed our marks, but beat predicting no change between like cases. The others' mean misses were: HISS 0.36 eV (17%), r²SCAN 0.39 eV (18%). At the Si and Ge of a channel, its barriers counted from H₂ in the gas were on average 0.33 eV too low (21%), and its energies to free an H atom 0.48 eV too high (18%). Some of the measured barriers count from H₂ dissolved in the oxide, which could move that first error by 0.1 eV (6%) either way. Those are all in Si, SiGe, SiC or SiO₂, and no other material's, passivant's or step's energy was checked."}, {"for": ["H₂", "H₂O", "NH₃"], "about": "Plane-wave PAW DFT, with waves that fade out about a cutoff of 510 eV and end at 561, the one k-point (¼, ¼, ¼) and 0.01 eV of Gaussian smearing. A learned potential proposed each route, and r²SCAN and HSE06 each relaxed its ends and its elastic band, unless a member's note says otherwise. The other hybrids are single points on HSE06's path, and the other functionals on r²SCAN's. Each member has its own lowest route, so the partner atoms can differ, as well as what the series changes. A route has a start and an end. Each is this route's own local minimum, with the reactants or the products side by side, and their lowest form can lie well under it. Against 10 measured activation energies of H₂'s reaction with dangling bonds and of the H's loss, with zero-point terms, HSE06 was 0.35 eV off on average (16% of their size). That missed our marks, but beat predicting no change between like cases. The others' mean misses were: HISS 0.36 eV (17%), r²SCAN 0.39 eV (18%). At the Si and Ge of a channel, its barriers counted from H₂ in the gas were on average 0.33 eV too low (21%), and its energies to free an H atom 0.48 eV too high (18%). Some of the measured barriers count from H₂ dissolved in the oxide, which could move that first error by 0.1 eV (6%) either way. Those are all in Si, SiGe, SiC or SiO₂, and no other material's, passivant's or step's energy was checked."}], "members": [{"member": "HF", "note": "In HSE06 the program warned that an end may lie above its minimum, which would make the barrier from it too low. In HSE06 the path passes a well of at least 0.89 eV, so it is more than one step, and only one of its tops was climbed. In HSE06 the path dips at least 0.06 eV under its end on that side of the top, so the barrier from that dip is higher. The two paths differ in whether Hf224–F239 changes, so some of the functionals' spread may come from that.", "HSE06": 1.71, "HISS": 1.85, "r²SCAN": 1.64, "r²SCAN+rVV10": 1.58, "RPBE": 1.55}, {"member": "H₂", "note": "In HSE06 and r²SCAN the program warned that an end may lie above its minimum, which would make the barrier from it too low. In HSE06 the path passes a well of at least 0.92 eV, so it is more than one step, and only one of its tops was climbed. In r²SCAN the path passes a well of at least 0.59 eV, so it is more than one step, and only one of its tops was climbed.", "HSE06": 2.17, "HISS": 2.35, "r²SCAN": 2.08, "r²SCAN+rVV10": 2.06, "RPBE": 2.01}, {"member": "H₂O", "note": "In HSE06 the program warned that an end may lie above its minimum, which would make the barrier from it too low.", "HSE06": 1.68, "HISS": 1.84, "r²SCAN": 1.59, "r²SCAN+rVV10": 1.55, "RPBE": 1.52}, {"member": "NH₃", "note": "In HSE06 and r²SCAN the step between the relaxed ends differs from its name, as Si100–N239 is bonded at both ends. The two paths differ in whether Hf224–N239 and Hf224–H242 change, so some of the functionals' spread may come from that.", "HSE06": 0.49, "HISS": 0.56, "r²SCAN": 0.54, "r²SCAN+rVV10": 0.52, "RPBE": 0.5}], "agreement": {"margin": 0.05, "all methods": {"on_each_member's_sign": {"agree": 4, "disagree": 0}, "on_each_pair's_order": {"agree": 5, "disagree": 0, "too_close_to_tell": 1}}, "HISS against HSE06": {"on_each_member's_sign": {"agree": 4, "disagree": 0}, "on_each_pair's_order": {"agree": 5, "disagree": 0, "too_close_to_tell": 1}, "mean_difference": 0.138, "mean_absolute_difference_as_percent_of_the_mean_size": 9.1, "mean_absolute_difference_in_changes_between_members_as_percent_of_their_mean_size": 6.9}, "r²SCAN against HSE06": {"on_each_member's_sign": {"agree": 4, "disagree": 0}, "on_each_pair's_order": {"agree": 5, "disagree": 0, "too_close_to_tell": 1}, "mean_difference": -0.05, "mean_absolute_difference_as_percent_of_the_mean_size": 5.0, "mean_absolute_difference_in_changes_between_members_as_percent_of_their_mean_size": 8.7}, "r²SCAN+rVV10 against HSE06": {"on_each_member's_sign": {"agree": 4, "disagree": 0}, "on_each_pair's_order": {"agree": 5, "disagree": 0, "too_close_to_tell": 1}, "mean_difference": -0.085, "mean_absolute_difference_as_percent_of_the_mean_size": 6.6, "mean_absolute_difference_in_changes_between_members_as_percent_of_their_mean_size": 9.9}, "RPBE against HSE06": {"on_each_member's_sign": {"agree": 4, "disagree": 0}, "on_each_pair's_order": {"agree": 5, "disagree": 0, "too_close_to_tell": 1}, "mean_difference": -0.117, "mean_absolute_difference_as_percent_of_the_mean_size": 8.1, "mean_absolute_difference_in_changes_between_members_as_percent_of_their_mean_size": 10.1}}}, {"quantity": "the reaction energy, in eV", "methods_and_checks": [{"for": ["HF"], "about": "Plane-wave PAW DFT, with waves that fade out about a cutoff of 510 eV and end at 561, the one k-point (¼, ¼, ¼) and 0.01 eV of Gaussian smearing. A learned potential proposed each route, and r²SCAN and HSE06 each relaxed its ends and its elastic band, unless a member's note says otherwise. The other hybrids are single points on HSE06's path, and the other functionals on r²SCAN's. Each member has its own lowest route, so the partner atoms can differ, as well as what the series changes. A route has a start and an end. Each is this route's own local minimum, with the reactants or the products side by side, and their lowest form can lie well under it. A site alone was relaxed once from the clean stack's structure, with no search for lower forms. Against 10 measured activation energies of H₂'s reaction with dangling bonds and of the H's loss, with zero-point terms, HSE06 was 0.35 eV off on average (16% of their size). That missed our marks, but beat predicting no change between like cases. The others' mean misses were: HISS 0.36 eV (17%), r²SCAN 0.39 eV (18%). At the Si and Ge of a channel, its barriers counted from H₂ in the gas were on average 0.33 eV too low (21%), and its energies to free an H atom 0.48 eV too high (18%). Some of the measured barriers count from H₂ dissolved in the oxide, which could move that first error by 0.1 eV (6%) either way. Those are all in Si, SiGe, SiC or SiO₂, and no other material's, passivant's or step's energy was checked."}, {"for": ["H₂", "H₂O", "NH₃"], "about": "Plane-wave PAW DFT, with waves that fade out about a cutoff of 510 eV and end at 561, the one k-point (¼, ¼, ¼) and 0.01 eV of Gaussian smearing. A learned potential proposed each route, and r²SCAN and HSE06 each relaxed its ends and its elastic band, unless a member's note says otherwise. The other hybrids are single points on HSE06's path, and the other functionals on r²SCAN's. Each member has its own lowest route, so the partner atoms can differ, as well as what the series changes. A route has a start and an end. Each is this route's own local minimum, with the reactants or the products side by side, and their lowest form can lie well under it. Against 10 measured activation energies of H₂'s reaction with dangling bonds and of the H's loss, with zero-point terms, HSE06 was 0.35 eV off on average (16% of their size). That missed our marks, but beat predicting no change between like cases. The others' mean misses were: HISS 0.36 eV (17%), r²SCAN 0.39 eV (18%). At the Si and Ge of a channel, its barriers counted from H₂ in the gas were on average 0.33 eV too low (21%), and its energies to free an H atom 0.48 eV too high (18%). Some of the measured barriers count from H₂ dissolved in the oxide, which could move that first error by 0.1 eV (6%) either way. Those are all in Si, SiGe, SiC or SiO₂, and no other material's, passivant's or step's energy was checked."}], "members": [{"member": "HF", "note": "In HSE06 the program warned that an end may lie above its minimum, which would make the barrier from it too low. In HSE06 the path passes a well of at least 0.89 eV, so it is more than one step, and only one of its tops was climbed. In HSE06 the path dips at least 0.06 eV under its end on that side of the top, so the barrier from that dip is higher. The two paths differ in whether Hf224–F239 changes, so some of the functionals' spread may come from that.", "HSE06": -0.38, "HISS": -0.4, "r²SCAN": -0.42, "r²SCAN+rVV10": -0.4, "RPBE": -0.45}, {"member": "H₂", "note": "In HSE06 and r²SCAN the program warned that an end may lie above its minimum, which would make the barrier from it too low. In HSE06 the path passes a well of at least 0.92 eV, so it is more than one step, and only one of its tops was climbed. In r²SCAN the path passes a well of at least 0.59 eV, so it is more than one step, and only one of its tops was climbed.", "HSE06": 0.09, "HISS": 0.11, "r²SCAN": 0.1, "r²SCAN+rVV10": 0.11, "RPBE": 0.04}, {"member": "H₂O", "note": "In HSE06 the program warned that an end may lie above its minimum, which would make the barrier from it too low.", "HSE06": 0.23, "HISS": 0.25, "r²SCAN": 0.16, "r²SCAN+rVV10": 0.17, "RPBE": 0.07}, {"member": "NH₃", "note": "In HSE06 and r²SCAN the step between the relaxed ends differs from its name, as Si100–N239 is bonded at both ends. The two paths differ in whether Hf224–N239 and Hf224–H242 change, so some of the functionals' spread may come from that.", "HSE06": -0.17, "HISS": -0.24, "r²SCAN": -0.2, "r²SCAN+rVV10": -0.18, "RPBE": -0.13}], "agreement": {"margin": 0.05, "all methods": {"on_each_member's_sign": {"agree": 3, "disagree": 0, "too_close_to_tell": 1}, "on_each_pair's_order": {"agree": 5, "disagree": 0, "too_close_to_tell": 1}}, "HISS against HSE06": {"on_each_member's_sign": {"agree": 4, "disagree": 0}, "on_each_pair's_order": {"agree": 6, "disagree": 0}, "mean_difference": -0.0125, "mean_absolute_difference_as_percent_of_the_mean_size": 14.9, "mean_absolute_difference_in_changes_between_members_as_percent_of_their_mean_size": 14.8}, "r²SCAN against HSE06": {"on_each_member's_sign": {"agree": 4, "disagree": 0}, "on_each_pair's_order": {"agree": 6, "disagree": 0}, "mean_difference": -0.0325, "mean_absolute_difference_as_percent_of_the_mean_size": 17.2, "mean_absolute_difference_in_changes_between_members_as_percent_of_their_mean_size": 12.0}, "r²SCAN+rVV10 against HSE06": {"on_each_member's_sign": {"agree": 4, "disagree": 0}, "on_each_pair's_order": {"agree": 6, "disagree": 0}, "mean_difference": -0.0175, "mean_absolute_difference_as_percent_of_the_mean_size": 12.6, "mean_absolute_difference_in_changes_between_members_as_percent_of_their_mean_size": 12.0}, "RPBE against HSE06": {"on_each_member's_sign": {"agree": 3, "disagree": 0, "too_close_to_tell": 1}, "on_each_pair's_order": {"agree": 5, "disagree": 0, "too_close_to_tell": 1}, "mean_difference": -0.06, "mean_absolute_difference_as_percent_of_the_mean_size": 36.8, "mean_absolute_difference_in_changes_between_members_as_percent_of_their_mean_size": 29.7}}}, {"quantity": "the top's height over the separated reactants, with the site neutral, any molecule in the gas and any carrier at the band edge of Si, in eV", "methods_and_checks": [{"for": ["HF"], "about": "Plane-wave PAW DFT, with waves that fade out about a cutoff of 510 eV and end at 561, the one k-point (¼, ¼, ¼) and 0.01 eV of Gaussian smearing. A learned potential proposed each route, and r²SCAN and HSE06 each relaxed its ends and its elastic band, unless a member's note says otherwise. The other hybrids are single points on HSE06's path, and the other functionals on r²SCAN's. Each member has its own lowest route, so the partner atoms can differ, as well as what the series changes. A route has a start and an end. Each is this route's own local minimum, with the reactants or the products side by side, and their lowest form can lie well under it. A site alone was relaxed once from the clean stack's structure, with no search for lower forms. Against 10 measured activation energies of H₂'s reaction with dangling bonds and of the H's loss, with zero-point terms, HSE06 was 0.35 eV off on average (16% of their size). That missed our marks, but beat predicting no change between like cases. The others' mean misses were: HISS 0.36 eV (17%), r²SCAN 0.39 eV (18%). At the Si and Ge of a channel, its barriers counted from H₂ in the gas were on average 0.33 eV too low (21%), and its energies to free an H atom 0.48 eV too high (18%). Some of the measured barriers count from H₂ dissolved in the oxide, which could move that first error by 0.1 eV (6%) either way. Those are all in Si, SiGe, SiC or SiO₂, and no other material's, passivant's or step's energy was checked."}, {"for": ["H₂", "H₂O", "NH₃"], "about": "Plane-wave PAW DFT, with waves that fade out about a cutoff of 510 eV and end at 561, the one k-point (¼, ¼, ¼) and 0.01 eV of Gaussian smearing. A learned potential proposed each route, and r²SCAN and HSE06 each relaxed its ends and its elastic band, unless a member's note says otherwise. The other hybrids are single points on HSE06's path, and the other functionals on r²SCAN's. Each member has its own lowest route, so the partner atoms can differ, as well as what the series changes. A route has a start and an end. Each is this route's own local minimum, with the reactants or the products side by side, and their lowest form can lie well under it. Against 10 measured activation energies of H₂'s reaction with dangling bonds and of the H's loss, with zero-point terms, HSE06 was 0.35 eV off on average (16% of their size). That missed our marks, but beat predicting no change between like cases. The others' mean misses were: HISS 0.36 eV (17%), r²SCAN 0.39 eV (18%). At the Si and Ge of a channel, its barriers counted from H₂ in the gas were on average 0.33 eV too low (21%), and its energies to free an H atom 0.48 eV too high (18%). Some of the measured barriers count from H₂ dissolved in the oxide, which could move that first error by 0.1 eV (6%) either way. Those are all in Si, SiGe, SiC or SiO₂, and no other material's, passivant's or step's energy was checked."}], "members": [{"member": "HF", "note": "In HSE06 the program warned that an end may lie above its minimum, which would make the barrier from it too low. In HSE06 the path passes a well of at least 0.89 eV, so it is more than one step, and only one of its tops was climbed. In HSE06 the path dips at least 0.06 eV under its end on that side of the top, so the barrier from that dip is higher. The two paths differ in whether Hf224–F239 changes, so some of the functionals' spread may come from that.", "HSE06": 1.59, "HISS": 1.64, "r²SCAN": 1.24, "r²SCAN+rVV10": 1.02, "RPBE": 1.82}, {"member": "H₂", "note": "In HSE06 and r²SCAN the program warned that an end may lie above its minimum, which would make the barrier from it too low. In HSE06 the path passes a well of at least 0.92 eV, so it is more than one step, and only one of its tops was climbed. In r²SCAN the path passes a well of at least 0.59 eV, so it is more than one step, and only one of its tops was climbed.", "HSE06": 2.63, "HISS": 2.77, "r²SCAN": 2.49, "r²SCAN+rVV10": 2.36, "RPBE": 2.75}, {"member": "H₂O", "note": "In HSE06 the program warned that an end may lie above its minimum, which would make the barrier from it too low.", "HSE06": 1.98, "HISS": 2.05, "r²SCAN": 1.57, "r²SCAN+rVV10": 1.29, "RPBE": 2.34}, {"member": "NH₃", "note": "In HSE06 and r²SCAN the step between the relaxed ends differs from its name, as Si100–N239 is bonded at both ends. The two paths differ in whether Hf224–N239 and Hf224–H242 change, so some of the functionals' spread may come from that.", "HSE06": 1.33, "HISS": 1.32, "r²SCAN": 1.07, "r²SCAN+rVV10": 0.75, "RPBE": 1.9}], "agreement": {"margin": 0.05, "all methods": {"on_each_member's_sign": {"agree": 4, "disagree": 0}, "on_each_pair's_order": {"agree": 5, "disagree": 1}}, "HISS against HSE06": {"on_each_member's_sign": {"agree": 4, "disagree": 0}, "on_each_pair's_order": {"agree": 6, "disagree": 0}, "mean_difference": 0.0625, "mean_absolute_difference_as_percent_of_the_mean_size": 3.6, "mean_absolute_difference_in_changes_between_members_as_percent_of_their_mean_size": 11.0}, "r²SCAN against HSE06": {"on_each_member's_sign": {"agree": 4, "disagree": 0}, "on_each_pair's_order": {"agree": 6, "disagree": 0}, "mean_difference": -0.29, "mean_absolute_difference_as_percent_of_the_mean_size": 15.4, "mean_absolute_difference_in_changes_between_members_as_percent_of_their_mean_size": 21.0}, "r²SCAN+rVV10 against HSE06": {"on_each_member's_sign": {"agree": 4, "disagree": 0}, "on_each_pair's_order": {"agree": 6, "disagree": 0}, "mean_difference": -0.528, "mean_absolute_difference_as_percent_of_the_mean_size": 28.0, "mean_absolute_difference_in_changes_between_members_as_percent_of_their_mean_size": 29.6}, "RPBE against HSE06": {"on_each_member's_sign": {"agree": 4, "disagree": 0}, "on_each_pair's_order": {"agree": 5, "disagree": 1}, "mean_difference": 0.32, "mean_absolute_difference_as_percent_of_the_mean_size": 17.0, "mean_absolute_difference_in_changes_between_members_as_percent_of_their_mean_size": 34.5}}}]}